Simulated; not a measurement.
{"formula": "HoP", "space_group": "Fm-3m", "property": "band gap", "method": {"name": "HSE06, without phonons or spin–orbit coupling", "program": "our DFT code", "known_error": "In our tests HSE06 closed several narrow gaps, of up to 0.3 eV, and an optical one of 0.75 eV. A zero can also be false where the real crystal has a lower symmetry."}, "notes": ["The remaining notes are on the crystal's structure and ground state.", "Ho is calculated as trivalent, with its 4f electrons held in the core, so their moment and levels are left out. Its PAW file is pslibrary's, regenerated with an added f projector that was set by agreement with VASP."], "structure": {"cell": {"a": 5.634}, "sites": [["Ho", "4a", 0, 0, 0], ["P", "4b", 0.5, 0.5, 0.5]], "relaxed_in": "r²SCAN", "starting_structure": "a measured one from the Crystallography Open Database"}, "values": {"band_gap_eV": 0.0}, "ground_state": {"method": "r²SCAN", "program": "our DFT code", "energy_above_hull_meV_per_atom": 0, "band_gap_eV": 0.0, "magnetic_order_without_4f_moments": "none"}, "run_times": {"this_property": ["Our DFT code, HSE06 single point with band energies (2 atoms, 7×7×7 k-mesh, bands at 1 k-point): 34 s on 16 vCPUs (AMD EPYC)."]}}